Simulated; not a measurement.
{"film": "amorphous In–Ga–Zn oxide (In:Ga:Zn = 2:1:2)", "defect": "one H in an oxygen vacancy", "method": "Plane-wave PAW DFT in VASP 6.6.1, with the potentials In_d, Ga_d_GW, Zn, O and H, at 450 eV, in a periodic amorphous cell of about 72 metal atoms, made self-consistent at the one k-point (¼, ¼, ¼). Each run begins with a rough one in PBEsol, which in a charged cell gives a BRMIX warning, as it starts from neutral atoms. Every run is a single point at a structure that r²SCAN relaxed in our DFT code, in a cell that a learned potential had quenched. A defect's structure is a minimum from a search about one site. It needn't be the lowest there, nor its charge the stable one. The cell has one defect for about 100 O, and a uniform background cancels any charge. Its O are matched to the perfect film's by the least movement, which also names any vacant site, and a distance from the defect is from the nearest of that site and its H. r²SCAN and LAK are meta-GGAs, and HSE06 is a screened hybrid. A shift is a core electron's binding energy, as XPS sees it, less its element's mean in the perfect cell. An initial-state shift has no hole, and is that of the depth of r²SCAN's 1s level, for the metals too. A shift with the hole comes from the cost in total energy of taking an electron from one atom's O 1s, In 3d, Ga 2p or Zn 2p shell and out of the cell, while the valence electrons relax, without spin, and the atoms and the other core electrons are held. That cost less the 1s level's depth is set against its mean over eight O, or two atoms of that metal, drawn at random from the perfect cell, and the difference is added to the initial-state shift. A defect's cell is aligned with the perfect one on the levels of the half of the atoms that lie furthest from the defect. The atoms described are any hydroxyl's O, the nearest metal to any H on metal and, where electrons are trapped, the nearby metal or pair of metals whose spheres gain most s electrons in r²SCAN. Beside an H, those must also match the metals that hold the electrons in our DFT code. If that leaves no O or no metal, the most changed one is added, which is that within 4 Å whose 1s level the defect moves most, up or down. In, Ga and Zn count as bonded to O within 2.65, 2.35 and 2.5 Å, and to H within 2.45, 2.2 and 2.25, and H to O within 1.3.", "film's_making": "The film is modelled by 7 cubic, periodic and stoichiometric cells of 161 atoms, with no surface and no hydrogen of their own. A learned potential cooled each from a melt, at 10 K/ps from 1,900 to 700 K, at no pressure. 1 more of this film's cells was dropped for beginning to crystallise. r²SCAN relaxed the cells to zero pressure, though a cube keeps a shear stress of about 1 GPa, and aged them: it put a vacancy (neutral, and +2) or a proton at each O, or a hydride beside each metal atom, relaxed, undid that and relaxed again, and kept any form that was over 0.04 eV lower with no O–O or metal–metal bond. A wider search can still find lower ones. A sputtered or ALD film isn't made so, and its structure may differ.", "known_errors": "An initial-state shift can have the wrong sign beside a defect: in our first 450 or so defects, r²SCAN's hole added 0.4 to 1.0 eV at a hydroxyl, and took 0.3 to 1.0 eV from a metal with trapped electrons, 0.2 ± 0.1 from a hydride's metal and 0.1 ± 0.2 from an O beside a vacancy. Beside a charged defect that was alone, with no free carriers, the shifts would be roughly 0.2 eV higher for each positive charge and lower for each negative one, which can be 100% of them, and that isn't added. The few drawn atoms leave the zero of the shifts with a hole unsure by about 0.04 eV, or 8% of a shift of 0.5 eV. In five defects' cells, a cutoff of 600 eV or four k-points moved r²SCAN's shifts by at most 0.01 eV, or 2% of their mean size. Between gases, such shifts were within about 5% of those of PySCF with all electrons, though each metal had only two or three gases. No larger cell was tried, and no second code has repeated a film.", "lab_check": "Against hydroxyls' measured O 1s shifts in eight crystalline hydroxides and oxyhydroxides, r²SCAN's were 14% (0.16 eV) off on average, mostly too small, which passes our bar of 25%. LAK's and HSE06's were 12% off. In amorphous InGaZnO₄, ZnGa₂O₄ and ZnAl₂O₄, seven separations of O 1s from a metal's line, less the same in that metal's own oxide, were 92% (0.23 eV) off in r²SCAN, which misses that bar, though the sources themselves scatter by 0.1 to 0.3 eV. The shifts of metal–metal bonds in GaSe and InSe had the right sign and were 33% too small, but are too few for a test. No shift at a vacancy or a hydride was checked.", "series": "XPS shifts: single H atoms in oxygen vacancies in amorphous In–Ga–Zn oxide (In:Ga:Zn = 2:1:2)", "cell": {"name": "cell 7, site 71", "atoms_with_no_defect": "In28 Ga14 Zn28 O91", "side_Å": 12.69, "film's_density_g/cm³": 6.03}, "charge": "+1", "hydrogen_is": "H on metal", "metals_about_the_vacant_site_in_the_perfect_film": "In2Ga", "atoms_within_4_Å_of_the_defect_or_described_below,_by_their_numbers_in_this_cell,_xyz_in_Å": "the vacant site: -0.62 -0.35 -0.38; H 160: 0.00 0.00 0.00; In 6: 0.67 -1.36 0.99; In 26: -0.97 1.60 -0.51; O 86: -2.27 0.13 -1.33; Ga 37: -2.43 -1.29 -0.19; O 96: -1.23 -2.43 0.76; O 103: 0.16 2.43 1.13; O 132: 0.73 2.22 -1.62; O 76: 2.71 -0.95 0.86; O 87: -3.08 -0.45 1.40; O 149: -0.10 -0.76 2.99; O 152: 1.24 -2.80 -0.75; O 134: -1.11 -2.68 -2.50; Ga 38: 0.68 -2.40 -2.47; O 80: 1.92 -0.89 -2.41; Zn 49: 1.78 0.98 -2.72; O 143: -0.64 -0.07 -3.80; Ga 35: 1.47 3.25 -0.16; O 109: -2.82 2.53 -0.03; In 16: -0.05 1.47 3.37; O 148: 3.01 2.15 0.06; O 110: -3.52 -2.57 -0.94; In 25: -2.06 -1.74 2.79; In 27: 3.18 -1.97 -0.93; In 24: 3.39 0.86 1.62; In 19: -3.83 1.58 -1.66; Zn 67: -3.21 1.77 1.76; O 150: 1.25 -3.21 2.00", "about_this_form": ["The film doesn't go back once this defect is undone, so its changes include a lasting rearrangement."], "atoms": [{"line": "O 1s of atom 96", "is": "the most changed O within 4 Å", "neighbours_(and_how_many_O_each_metal_has)": "Ga at 1.91 Å (4 O), In at 2.20 Å (5 O), In at 2.30 Å (6 O), In at 2.50 Å (6 O)", "from_the_defect_Å": 2.46, "in_the_perfect_film": "Ga at 2.04 Å (5 O), In at 2.21 Å (6 O), In at 2.27 Å (6 O), In at 2.29 Å (6 O)", "moved_from_there_Å": 0.24, "initial-state_shift_in_r²SCAN_eV": 0.17, "of_which_the_change_from_the_perfect_film_eV": 0.49, "shift_with_the_hole_eV": {"r²SCAN": -0.07, "LAK": -0.04, "HSE06": -0.08}}, {"line": "In 3d of atom 6", "is": "the nearest metal to an H on metal", "neighbours": "O at 2.09, 2.18, 2.20, 2.22 and 2.33 Å; H at 1.81 Å; nearest metal Zn at 2.89 Å", "from_the_defect_Å": 1.81, "in_the_perfect_film": "O at 2.06, 2.11, 2.19, 2.19, 2.21 and 2.44 Å; nearest metal Zn at 3.01 Å", "moved_from_there_Å": 0.11, "initial-state_shift_in_r²SCAN_eV": -0.03, "of_which_the_change_from_the_perfect_film_eV": 0.33, "shift_with_the_hole_eV": {"r²SCAN": -0.12, "LAK": -0.14, "HSE06": -0.15}}], "other_atoms_within_4_Å": {"columns": "the atom (and its neighbours), its distance from the defect in Å, its initial-state shift in r²SCAN, and the change in that from the perfect film, in eV", "rows": ["In 26 (4 O and 1 H, was 4 O) 1.94 0.36 0.05", "O 86 (In2Ga, was InGaZn) 1.96 -0.10 0.27", "Ga 37 (4 O, was 5 O) 2.05 -0.04 0.32", "O 103 (In3Ga) 2.68 -0.14 -0.01", "O 132 (InGaZn2) 2.85 0.35 -0.13", "O 76 (In3) 3.00 -0.31 0.02", "O 87 (InGaZn2) 3.04 -0.03 0.01", "O 149 (In3Zn) 3.08 0.22 0.09", "O 152 (In3Ga) 3.10 0.15 0.10", "O 134 (InGaZn) 3.19 -0.04 0.14", "Ga 38 (4 O) 3.20 -0.10 -0.18", "O 80 (InGaZn2) 3.21 0.26 -0.23", "Zn 49 (4 O) 3.40 0.18 -0.11", "O 143 (InZn2) 3.43 -0.81 -0.03", "Ga 35 (5 O) 3.57 -0.02 -0.14", "O 109 (In2Zn) 3.64 -0.05 -0.33", "In 16 (6 O) 3.68 0.10 0.05", "O 148 (In2Ga2) 3.70 -0.15 -0.13", "O 110 (In3Ga) 3.70 0.15 0.36", "In 25 (6 O) 3.76 -0.09 0.07", "In 27 (5 O) 3.85 0.21 0.05", "In 24 (5 O) 3.85 -0.35 -0.14", "In 19 (5 O) 3.96 -0.04 0.12", "Zn 67 (4 O) 3.98 -0.07 0.04", "O 150 (In2Zn2) 3.98 -0.19 0.20"]}, "initial-state_shifts_in_r²SCAN_of_the_cell's_90_O": {"mean_change_from_the_perfect_film_of_the_15_within_4_Å_eV": 0.05, "greatest_eV": {"here": 0.9, "at_the_same_sites_in_the_perfect_film": 0.9}, "number_over_+0.8_eV": {"here": 1, "at_the_same_sites_in_the_perfect_film": 1}}, "rough_addition_to_the_shifts_beside_the_defect_if_it_were_alone,_with_no_background_or_free_carriers,_as_a_point_charge_in_the_film's_calculated_static_permittivity_eV": 0.2, "mean_seconds_for_one_hole_on_16_vCPUs,_with_the_last_two_starting_from_r²SCAN's_orbitals": {"the start in PBEsol": 208, "r²SCAN": 360, "LAK": 486, "HSE06": 2450}, "run_times": ["r²SCAN ground state, with core levels and field gradients, in VASP, 2 runs (161 atoms): 643 to 686 s each on 16 vCPUs (AMD EPYC).", "single points with a core hole in r²SCAN, then LAK, then HSE06, in VASP, 2 runs (161 atoms): 3,487 to 3,523 s each on 16 vCPUs (AMD EPYC).", "LAK ground state, with core levels and field gradients, in VASP (161 atoms): 569 s on 16 vCPUs (Intel Xeon).", "HSE06 ground state, with core levels and field gradients, in VASP (161 atoms): 3,521 s on 16 vCPUs (AMD EPYC)."]}